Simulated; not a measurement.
{"formula": "Y6GeTe5", "space_group": "C2/m", "property": "electric field gradients and quadrupole couplings", "method": {"name": "r²SCAN+rVV10", "program": "dft", "known_error": "In our tests on 74 crystals, 83 quadrupole couplings of various elements lay typically 10% from the measured ones, and within 25% four times in five, though small ones can be far off."}, "notes": ["The gradients are for atoms at rest. Vzz is the tensor's principal value of largest size. A coupling is the size of eQVzz/h, for the isotope's tabulated quadrupole moment Q (Stone, IAEA, INDC(NDS)-0833, 2021). A site's number counts its element's sites in the structure's order.", "Spin–orbit coupling is left out, which can move the gradients at and beside Te. In our tests it moved some heavy elements' by next to nothing, and Bi's in Bi₂Se₃ by over half."], "caution": "Some of these results are doubtful; see the notes after them.", "values": {"sites": {"Y1": {"Vzz_1e21_V_per_m2": -3.22, "asymmetry": 0.06}, "Y2": {"Vzz_1e21_V_per_m2": -3.41, "asymmetry": 0.11}, "Ge": {"Vzz_1e21_V_per_m2": 0.29, "asymmetry": 0.93, "Vzz_axis": "towards a neighbouring Y", "isotope": "73Ge", "quadrupole_coupling_size_MHz": 1.39, "highest_NQR_line_MHz": 0.214}, "Te1": {"Vzz_1e21_V_per_m2": 6.97, "asymmetry": 0.28}, "Te2": {"Vzz_1e21_V_per_m2": -1.08, "asymmetry": 0.26}, "Te3": {"Vzz_1e21_V_per_m2": -4.0, "asymmetry": 0.33}}}, "structure": {"cell": {"a": 7.491, "b": 12.954, "c": 7.475, "beta": 109.43}, "sites": [["Y", "4i", 0.2261, 0, 0.7615], ["Y", "8j", 0.2303, 0.1541, 0.2319], ["Ge", "2a", 0, 0, 0], ["Te", "2d", 0, 0.5, 0.5], ["Te", "4g", 0, 0.3352, 0], ["Te", "4h", 0, 0.1751, 0.5]], "relaxed_in": "r²SCAN+rVV10", "starting_structure": "a calculated one from the Alexandria database"}, "ground_state": {"method": "r²SCAN+rVV10", "program": "dft", "energy_above_hull_meV_per_atom": 0, "magnetic_order": "none"}, "notes_on_the_results": {"notes": ["At Ge, a coarser mesh of k-points changes the gradient by 20%.", "By Löwdin's projections, Ge's p orbital along the axis of Vzz holds 1.14 electrons, and the two across it 1.14 each on average. These counts move charge from anions to cations, so they compare only between sites with like neighbours, and to about 0.03 electron. In our tests an imbalance of under 0.2 electron followed the gradient poorly.", "At Y1, Y2, Te1, Te2 and Te3, a coarser mesh of k-points may change the gradient by up to a quarter, or by 0.04 × 10²¹ V/m² where it is small.", "Where the asymmetry is near 1, Vzz's sign and axis say little."]}, "run_times": {"this_property": ["r²SCAN+rVV10 single point with electric field gradients, 2 runs (12 atoms): 15 s (288 k-points) and 37 s (576 k-points) on 16 vCPUs (AMD EPYC).", "r²SCAN+rVV10 single point (12 atoms, 288 k-points): 29 s on 16 vCPUs (AMD EPYC).", "Together these used 22 vCPU-minutes."]}}